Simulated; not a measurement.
{"formula": "Li3Ba2TaN4", "space_group": "C2/c", "property": "phonon spectrum", "method": {"name": "harmonic phonons by finite displacements in r²SCAN", "program": "The DFT code for the forces and phonopy 4.13 for the interpolation, with our own scripts for the force constants and sums", "known_error": "In our tests of r²SCAN on insulators without moments, the highest optical frequency at Γ, without any longitudinal shift, was typically 1.3% from the measured one (91 crystals) and the entropy at 298 K 1.2% (62), with nine in ten within about 6 and 4%, but one soft polar mode was 30% too low."}, "notes": ["The force constants are from frozen waves at 6 distinct wavevectors, on a superlattice that is at least 11 Å across.", "The LO–TO splitting is from Born charges and ε∞ found by perturbation theory with r²SCAN.", "The optical frequencies at Γ are without the shift of the longitudinal modes.", "The sums over the modes are given whether or not the crystal survives to each temperature, and leave out anharmonicity and thermal expansion.", "An instability between the calculated wavevectors could be missed, as could a weak one to a uniform strain.", "The Debye temperature is that of a Debye spectrum with the same mean frequency, and can lie far from the usual one, which rests on the sound waves.", "The dispersion's lines are in the reciprocal axes of the conventional cell, and run from Γ up to the wave that doubles the primitive cell. A point with * is interpolated, which is least sure for the lowest branches, and can make a real mode imaginary. At ζ = 0 the longitudinal modes have their shift for that direction.", "Wavevectors q are in the reciprocal axes of the conventional cell.", "The values leave out spin–orbit coupling.", "The remaining notes are on the crystal's structure and ground state.", "The gap in r²SCAN is typically 20 to 30% too narrow, by our tests."], "caution": "Some of these results are doubtful; see the notes after them.", "values": {"has_imaginary_modes": null, "highest_frequency_cm-1": 843, "optical_frequencies_at_gamma_cm-1": [52, 55, 60, 74, 81, 86, 87, 92, 94, 98, 107, 109, 118, 120, 122, 132, 160, 165, 167, 206, 220, 241, 250, 251, 264, 276, 279, 306, 315, 315, 340, 348, 352, 362, 371, 390, 402, 407, 412, 438, 438, 440, 461, 493, 493, 495, 499, 534, 535, 647, 657, 664, 667, 686, 765, 834, 835], "highest_longitudinal_frequency_at_gamma_cm-1": 839, "frequencies_at_zone_boundary_cm-1": {"q = (1, 0, 0)": [20, 41, 55, 59, 74, 78, 80, 82, 83, 89, 94, 97, 100, 103, 112, 127, 132, 135, 145, 153, 167, 199, 210, 212, 223, 255, 265, 274, 288, 291, 299, 301, 305, 325, 328, 345, 355, 375, 387, 403, 408, 418, 436, 441, 452, 467, 495, 495, 499, 500, 531, 537, 655, 669, 685, 707, 708, 766, 835, 837], "q = (0, 0, 1/2)": [31, 31, 47, 47, 62, 62, 76, 76, 88, 88, 93, 93, 102, 102, 104, 104, 129, 129, 152, 152, 169, 169, 223, 223, 234, 234, 260, 260, 274, 274, 323, 323, 341, 341, 349, 349, 364, 364, 397, 397, 414, 414, 439, 439, 456, 456, 493, 493, 498, 498, 535, 535, 656, 656, 666, 666, 760, 760, 835, 835], "q = (1, 0, 1/2)": [43, 43, 54, 54, 72, 72, 83, 83, 88, 88, 94, 94, 98, 98, 116, 116, 142, 142, 148, 148, 173, 173, 220, 220, 237, 237, 272, 272, 300, 300, 308, 308, 316, 316, 325, 325, 351, 351, 398, 398, 418, 418, 439, 439, 456, 456, 495, 495, 500, 500, 534, 534, 664, 664, 689, 689, 745, 745, 836, 836], "q = (1/2, 1/2, 1/2)": [53, 64, 68, 72, 79, 81, 82, 89, 91, 94, 98, 100, 113, 115, 121, 131, 135, 140, 148, 154, 163, 182, 189, 206, 217, 244, 280, 283, 286, 295, 296, 305, 323, 323, 347, 356, 365, 382, 389, 410, 418, 418, 426, 430, 436, 463, 492, 494, 499, 510, 533, 538, 649, 656, 676, 686, 718, 751, 841, 842], "q = (1/2, 1/2, 0)": [59, 63, 64, 70, 81, 83, 85, 90, 92, 94, 101, 104, 108, 115, 124, 131, 134, 141, 148, 154, 163, 183, 199, 204, 210, 221, 280, 285, 292, 302, 304, 312, 317, 323, 335, 364, 368, 374, 400, 407, 412, 417, 420, 430, 450, 456, 492, 494, 498, 510, 533, 537, 642, 670, 673, 679, 728, 744, 840, 843]}, "dispersion_cm-1": {"(ζ, 0, 0)": {"ζ = 0": [0, 0, 0, 55, 57, 60, 74, 81, 85, 90, 92, 93, 98, 107, 109, 118, 122, 132, 155, 159, 165, 167, 206, 221, 241, 250, 251, 264, 277, 279, 315, 315, 336, 340, 348, 352, 362, 371, 394, 403, 407, 412, 438, 440, 454, 461, 493, 493, 496, 499, 534, 535, 654, 657, 664, 667, 759, 765, 834, 835], "ζ = 1/2*": [36, 36, 49, 55, 58, 73, 81, 82, 83, 86, 94, 97, 97, 102, 107, 120, 127, 140, 149, 151, 164, 187, 217, 223, 233, 238, 264, 266, 279, 279, 313, 318, 329, 338, 338, 346, 352, 362, 394, 402, 407, 420, 437, 440, 456, 459, 493, 494, 498, 499, 533, 536, 655, 664, 669, 687, 744, 762, 835, 836], "ζ = 1": [20, 41, 55, 59, 74, 78, 80, 82, 83, 89, 94, 97, 100, 103, 112, 127, 132, 135, 145, 153, 167, 199, 210, 212, 223, 255, 265, 274, 288, 291, 299, 301, 305, 325, 328, 345, 355, 375, 387, 403, 408, 418, 436, 441, 452, 467, 495, 495, 499, 500, 531, 537, 655, 669, 685, 707, 708, 766, 835, 837]}, "(0, ζ, 0)": {"ζ = 0": [0, 0, 0, 52, 55, 60, 74, 81, 86, 87, 92, 98, 107, 107, 109, 120, 122, 130, 132, 159, 166, 167, 206, 220, 241, 250, 264, 275, 276, 279, 306, 315, 317, 348, 352, 362, 371, 373, 390, 402, 412, 414, 438, 438, 440, 466, 493, 493, 495, 501, 534, 535, 647, 664, 667, 686, 752, 765, 835, 839], "ζ = 1/2*": [49, 58, 66, 78, 80, 83, 84, 87, 90, 96, 97, 107, 109, 115, 124, 127, 137, 139, 155, 157, 168, 175, 188, 202, 216, 223, 276, 286, 291, 292, 300, 318, 325, 331, 346, 354, 362, 375, 392, 410, 416, 416, 424, 436, 441, 454, 493, 493, 502, 505, 533, 539, 641, 668, 671, 685, 722, 750, 841, 842], "ζ = 1": [20, 41, 55, 59, 74, 78, 80, 82, 83, 89, 94, 97, 100, 103, 112, 127, 132, 135, 145, 153, 167, 199, 210, 212, 223, 255, 265, 274, 288, 291, 299, 301, 305, 325, 328, 345, 355, 375, 387, 403, 408, 418, 436, 441, 452, 467, 495, 495, 499, 500, 531, 537, 655, 669, 685, 707, 708, 766, 835, 837]}, "(0, 0, ζ)": {"ζ = 0": [0, 0, 0, 53, 55, 60, 74, 81, 85, 88, 92, 93, 98, 107, 109, 118, 120, 132, 159, 160, 165, 167, 206, 221, 241, 250, 251, 264, 276, 279, 315, 315, 336, 340, 348, 352, 362, 371, 392, 407, 411, 412, 438, 440, 454, 461, 493, 493, 497, 499, 534, 535, 655, 657, 664, 667, 755, 765, 834, 835], "ζ = 1/4*": [18, 22, 39, 47, 58, 63, 74, 78, 82, 89, 93, 94, 99, 105, 107, 112, 123, 132, 156, 156, 167, 168, 211, 225, 236, 244, 255, 264, 274, 277, 319, 319, 338, 342, 347, 352, 362, 369, 393, 403, 412, 414, 438, 440, 454, 459, 493, 493, 497, 499, 534, 535, 655, 656, 665, 667, 756, 764, 835, 835], "ζ = 1/2": [31, 31, 47, 47, 62, 62, 76, 76, 88, 88, 93, 93, 102, 102, 104, 104, 129, 129, 152, 152, 169, 169, 223, 223, 234, 234, 260, 260, 274, 274, 323, 323, 341, 341, 349, 349, 364, 364, 397, 397, 414, 414, 439, 439, 456, 456, 493, 493, 498, 498, 535, 535, 656, 656, 666, 666, 760, 760, 835, 835]}}, "density_of_states": {"bin_width_cm-1": 50, "percent_of_modes": [2, 17, 12, 6, 6, 7, 8, 6, 9, 7, 5, 0, 1, 6, 2, 1, 3]}, "mean_frequency_cm-1": 321, "mean_frequency_by_element_cm-1": {"Li": 391, "Ba": 95, "Ta": 187, "N": 415}, "debye_temperature_of_the_mean_frequency_K": 616, "widest_gap_cm-1": 100, "branch_groups": [{"branches": 46, "range_cm-1": [0, 476], "kinetic_energy_percent": {"N": 35, "Li": 27, "Ba": 26, "Ta": 12}}, {"branches": 4, "range_cm-1": [492, 510], "kinetic_energy_percent": {"Li": 88}}, {"branches": 2, "range_cm-1": [531, 540], "kinetic_energy_percent": {"Li": 97}}, {"branches": 6, "range_cm-1": [640, 767], "kinetic_energy_percent": {"N": 90}}, {"branches": 2, "range_cm-1": [834, 843], "kinetic_energy_percent": {"N": 97}}], "zero_point_energy_meV_per_atom": 59.7, "vibrational_free_energy_meV_per_atom": {"50 K": 59, "100 K": 57, "200 K": 44, "298 K": 23, "600 K": -78, "1000 K": -268}, "vibrational_entropy_J_per_K_mol_atoms": {"50 K": 2.7, "100 K": 7.7, "200 K": 16.7, "298 K": 24.0, "600 K": 39.2, "1000 K": 51.4}, "isochoric_heat_capacity_J_per_K_mol_atoms": {"50 K": 4.9, "100 K": 9.8, "200 K": 16.3, "298 K": 19.8, "600 K": 23.3, "1000 K": 24.3}, "isochoric_specific_heat_at_298_K_J_per_g_K": 0.371, "mean_on_site_force_constant_N_per_m": {"Li": 69, "Ba": 94, "Ta": 656, "N": 188}, "rms_displacement_along_one_axis_at_298_K_Å": null, "rms_displacement_along_one_axis_at_0_K_Å": null, "rms_displacement_by_axis_at_298_K_Å": null}, "structure": {"cell": {"a": 11.253, "b": 5.655, "c": 11.063, "beta": 118.79}, "sites": [["Li", "4e", 0, 0.1142, 0.25], ["Li", "8f", 0.1788, 0.2103, 0.5451], ["Ba", "8f", 0.1514, 0.2794, 0.1107], ["Ta", "4e", 0, 0.6345, 0.25], ["N", "8f", 0.078, 0.1631, 0.6629], ["N", "8f", 0.1373, 0.4276, 0.387]], "relaxed_in": "r²SCAN", "starting_structure": "a calculated one from the Materials Project"}, "ground_state": {"method": "r²SCAN", "program": "dft", "energy_above_hull_meV_per_atom": 0, "magnetic_order": "none"}, "notes_on_the_results": {"notes": ["The zone's boundary is listed only where a wave doubles the cell. The softest mode there has 55% of its kinetic energy on Ba, 29% on N and 15% on Li.", "A mode at Γ or on the zone's boundary is too soft, beside the calculation's noise, to be sure of its frequency or that it's real, so the displacements are unsettled and may be far off, and the sums at 50 to 200 K are less sure than the rest."]}, "run_times": {"this_property": ["r²SCAN single point, 140 runs: from 13 s (20 atoms, 120 k-points) to 60 s (40 atoms, 60 k-points) on 16 vCPUs, summing to 79 min.", "r²SCAN DFPT permittivity and Born charges with their ground state (20 atoms, 64 k-points, further k-points of its own for the field's response): 40 s on 16 vCPUs (Intel Xeon).", "phonopy, phonon spectrum and thermal properties from given force constants (20 atoms): 9 s on 4 vCPUs (AMD EPYC).", "phonopy, phonon density of states from given force constants (20 atoms): 5 s on 4 vCPUs (AMD EPYC).", "phonopy, phonon dispersion from given force constants (20 atoms): 2 s on 4 vCPUs (AMD EPYC).", "Together these used 21 vCPU-hours."]}}